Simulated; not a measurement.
{"formula": "Ir2Ge5", "space_group": "C2/c", "property": "plasma frequency and Fermi velocity", "method": {"name": "r²SCAN", "program": "The DFT code and BoltzTraP2 26.3.1", "known_error": "In our tests on 28 metals, its plasma frequencies missed the measured ones by 13% in the median and were mostly too high, most of all in the magnets Fe and FeSn, at 1.7 and 2.6 times the measured."}, "notes": ["BoltzTraP2 interpolated the bands from 1738 irreducible k-points. The sums over the Fermi surface are at 300 K, without spin–orbit coupling. The plasma frequency is Drude's, unscreened. All electrons are taken to have one mean free path λ, which isn't calculated. Correlations that make electrons heavier are left out."], "values": {"plasma_frequency_eV": 3.83, "rms_fermi_velocity_1e5_m_per_s": 5.44, "resistivity_times_mean_free_path_1e-16_ohm_m2": 20.6, "lowest_plasma_frequency_eV": 2.9, "highest_plasma_frequency_eV": 4.49, "resistivity_times_mean_free_path_along_best_axis_1e-16_ohm_m2": 15.9, "resistivity_times_mean_free_path_along_worst_axis_1e-16_ohm_m2": 29.6}, "structure": {"cell": {"a": 12.724, "b": 6.279, "c": 6.107, "beta": 104.12}, "sites": [["Ir", "8f", 0.1105, 0.2376, 0.1028], ["Ge", "4e", 0, 0.9473, 0.25], ["Ge", "8f", 0.0907, 0.385, 0.4752], ["Ge", "8f", 0.1997, 0.1323, 0.7677]], "relaxed_in": "r²SCAN", "starting_structure": "a calculated one from the Alexandria database"}, "ground_state": {"method": "r²SCAN", "program": "dft", "energy_above_hull_meV_per_atom": 80, "magnetic_order": "none"}, "notes_on_the_results": {"notes": ["The plasma frequency is 4.49 eV at 19° from a, 3.94 at 19° from the normal to the ab plane and 2.90 along b, with a root mean square of 3.83. On their own k-mesh, these sums have 0.32 states per eV and atom at the Fermi level.", "The resistivity times λ is 15.9 × 10⁻¹⁶ Ω m² at 10° from [10−1], 20.4 at 30° from [101] and 29.6 along b, with a harmonic mean of 20.6."]}, "run_times": {"this_property": ["r²SCAN single point with band energies, 4 runs (14 atoms, 192 k-points): from 15 s (bands at 95 k-points) to 50 s (bands at 694 k-points) on 16 vCPUs (AMD EPYC), summing to 2.3 min.", "BoltzTraP2, band interpolation and Boltzmann transport, 4 runs (14 atoms, 4 bands): from 3 s (95 irreducible k-points) to 16 s (1,738 irreducible k-points) on 4 vCPUs, summing to 30 s.", "r²SCAN single point with band energies, 4 runs (14 atoms, 192 k-points): from 33 s (bands at 320 k-points) to 45 s (bands at 869 k-points) on 16 vCPUs (AMD EPYC), summing to 2.7 min.", "Together these used 82 vCPU-minutes."]}}